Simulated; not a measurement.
{"formula": "Nb4V2C3P3", "space_group": "C2/c", "property": "orbital make-up of the electronic states", "method": {"name": "r²SCAN, with Löwdin's projections of the states", "program": "our DFT code", "known_error": "In our tests on 61 crystals, our DFT code and VASP agreed within 0.05 eV on a centre and 1 point on a share nine times in ten, but another choice of orbitals often changes a share by 10 to 60% of itself, and typically moves a centre by 0.1 eV, or by 0.3 for an early metal's d and 0.7 for a metal's p."}, "notes": ["Our DFT code projects the states on free atoms' orbitals, made orthogonal by Löwdin's method, and our own script averages over energy, so counts and shares are approximate.", "A shell's centre is the mean energy of the middle 80% of its filled states, over all its element's atoms, and its marks are the means around their 10% and 90% points. Its count includes its share of the bonds, so a formally empty shell has one too.", "Energies are from the Fermi level, and states are counted down to −17 eV. A shell may have gaps between its marks, so its centre is a mean and needn't be a level. Weight in a distant band can pull a mark far out, and the centre too.", "Densities of states are of both spins, and are converged to about 5%, except beside narrow peaks and in dips. Those at the Fermi level are averaged over about 0.1 eV, so beside a steep edge they take in its tail.", "The rest of the states lies in shells that aren't named, such as most elements' outer s, or in no orbital, as between the atoms. Most metals' empty p shells aren't projected on, so their neighbours' counts and shares take in part of that weight."], "values": {"filled_shells": {"Nb 4d": {"electrons_per_atom": 4.1, "centre_eV": null, "lower_mark_eV": null, "upper_mark_eV": -1.1}, "V 3d": {"electrons_per_atom": 3.9, "centre_eV": -2.94, "lower_mark_eV": -6.8, "upper_mark_eV": -0.4}, "C 2p": {"electrons_per_atom": 3.2, "centre_eV": -4.68, "lower_mark_eV": -6.3, "upper_mark_eV": -3.0}, "P 3p": {"electrons_per_atom": 3.6, "centre_eV": -4.3, "lower_mark_eV": -6.6, "upper_mark_eV": -1.8}}, "states_at_the_fermi_level_per_eV_per_atom": 0.39, "mean_states_per_eV_per_atom_in_ranges_from_the_fermi_level": {"−1.5 to 0 eV": 0.33, "−0.3 to 0 eV": 0.36, "0 to 0.3 eV": 0.44, "0 to 1.5 eV": 0.67}, "shares_at_the_fermi_level_percent": {"V 3d": 46, "Nb 4d": 38, "P 3p": 8, "C 2p": 5, "the rest": 4}, "states_at_the_fermi_level_per_eV_per_atom_of_its_element": {"Nb 4d": 0.45, "V 3d": 1.07, "C 2p": 0.073, "P 3p": 0.12}}, "structure": {"cell": {"a": 9.695, "b": 5.595, "c": 11.791, "beta": 105.86}, "sites": [["Nb", "8f", 0.1169, 0.0855, 0.1016], ["Nb", "8f", 0.2172, 0.082, 0.3985], ["V", "8f", 0.0498, 0.4186, 0.9066], ["C", "4c", 0.25, 0.25, 0], ["C", "8f", 0.0815, 0.256, 0.5], ["P", "4e", 0, 0.8939, 0.25], ["P", "8f", 0.1553, 0.4278, 0.2501]], "relaxed_in": "r²SCAN", "starting_structure": "a calculated one from the Open Quantum Materials Database"}, "ground_state": {"method": "r²SCAN", "program": "our DFT code", "energy_above_hull_meV_per_atom": 55, "magnetic_order": "none"}, "notes_on_the_results": {"notes": ["Part of Nb 4d lies far down, among the s bands, which pull its lower mark down to −9.5 eV, and can pull its centre too, which comes out at −4.03 eV, so neither is given as a value.", "Within 1.5 eV of the Fermi level the density of states, per eV and atom and averaged over about 0.1 eV, is highest (0.94) at the upper end of that range. Within 1.5 eV of the Fermi level it is lowest (0.20) at −0.90 eV."]}, "run_times": {"this_property": ["Our DFT code, r²SCAN single point with density of states (24 atoms, 192 k-points, 1,176-point k-mesh for the density of states): 3.0 min on 16 vCPUs (Intel Xeon)."]}}